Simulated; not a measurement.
{"material": "In(101) on Ta₂O₅(111) (B-type pentoxide structure)", "family": "metal films on oxides and halides", "design": {"metal": "In(101)", "substrate": "Ta2O5(111)"}, "interface": "In(101) on Ta₂O₅(111) (B-type pentoxide structure)", "metal_structure": "body-centred tetragonal", "model": "A clean film on a clean face, at 0 K. It is strained to a common cell with at least six of its atoms to a layer, and never to a smaller one or a multiple of that, even where the two lattices match, so it usually meets the face at many different sites. The work of adhesion is the work to part them, or twice the metal's surface energy if that is less. The contact angle follows from it by the Young–Dupré equation.", "method": "r²SCAN+rVV10 with PAW at 450 eV, in the DFT code. The learned potential PET-MAD searched for the face's reconstruction and the film's placing, and DFT relaxed the lowest that it found, with the ceramic's lower half held and the film's outer layers rigid. There is no dipole correction. Each material's crystal and surface energy, and an insulator's band edges, were calculated once beforehand, and aren't among this design's timed runs.", "check_against_measurements": {"summary": "The work of adhesion was compared with published wetting, mostly read at second hand (Harding 1970, Ogino 1973, Li 1992, Gladkikh 2015, and others). Nearly all is of liquid drops, whose works were divided by 0.78, the median ratio of the liquids' measured tensions to the calculated surface energies. On 46 pairs, changes were 0.73 J/m² off, against 0.84 for predicting none, but changes of substrate alone were no better than predicting none, and Fe, Co and Ni on silica came out about 1 J/m² too low. So the least change is supported only for a change of metal. A single contact angle, fitted to all pairs, does better, at 0.60. Pairs that reacted in the laboratory were left out, though some are allowed here, such as Ti on MgO. The angle was not scored, and the height and the barrier are unchecked. Three pairs that were found later, on Y₂O₃ and BaTiO₃, were missed by 0.4 to 0.6 J/m², and leave those figures nearly as they are. Only 16 of the listed crystals were compared, so the rest are unchecked, as are films of Sb, Bi and compounds.", "properties": {"work of adhesion": {"bar": "missed, with an error in a change of 0.73 J/m² where at most 0.45 was allowed, and 73% of signs right where 80% were needed", "least_change_taken_as_resolved": "0.8 J/m²"}}, "failed": {"a work of adhesion's change between two substrates": "an error in a change of 0.68 J/m², against a bar of 0.45 and 0.60 for predicting no change"}}, "known_limit": "The work to part is the strained film's, while the metal's surface energy is the unstrained one. The contact angle, the cap on the work of adhesion and any interface energy therefore mix the two, and may be biased where the strain changes the film's area by over 5%, as it does in this cell. The size of that bias wasn't calculated.", "warnings": ["A barrier below about 1 eV may be no barrier at all, since r²SCAN's Fermi level stops near its own conduction edge, which lies up to 0.8 eV below HSE06's.", "There is no Hubbard U, and no spin unless the metal is a magnet, so electrons that pass to the oxide's cations are poorly described."], "work_of_adhesion_J_per_m2": 0.44, "work_to_part_J_per_m2": 0.44, "work_to_part_before_sides_relax_J_per_m2": 0.78, "work_to_part_by_PET_MAD_J_per_m2": 0.23, "given_back_as_sides_relax_J_per_m2": {"film": 0.09, "ceramic": 0.26}, "contact_angle_degrees": 99, "metal_surface_energy_J_per_m2": 0.52, "ceramic_surface_energy_mean_of_both_faces_J_per_m2": 1.17, "first_layer_above_highest_ceramic_atom_angstrom": 1.99, "first_layer_to_nearest_ceramic_atom": {"In–O": {"least_angstrom": 2.31, "mean_angstrom": 2.94, "film_atoms": 10, "film_atoms_near_the_least": 3, "near_means_within_angstrom": 0.35}, "In–Ta": {"least_angstrom": 3.1, "mean_angstrom": 3.66, "film_atoms": 10, "film_atoms_near_the_least": 3, "near_means_within_angstrom": 0.35}}, "in_the_top_angstrom_of_a_cell_of_the_bare_face": "5 O and 2 Ta", "area_angstrom2": 100.1, "film_principal_strains": [0.0371, 0.0165], "angle_as_laid_between_film_shortest_in_plane_bond_and_face_shortest_repeat_degrees": 62.2, "k_mesh": [4, 2, 1], "electron_barrier_with_HSE06_edges_eV": 0.74, "ceramic_HSE06_gap_on_its_mesh_eV": 4.79, "barrier_range_over_the_middle_atoms_eV": 0.5, "barrier_definition": "The bulk's HSE06 conduction edge, lined up on the electrostatic potential at the slab's middle atoms, less the slab's r²SCAN+rVV10 Fermi level. The range is the span of those atoms' line-ups. That span is between single sites of a thin, relaxed slab, and isn't the mean's error. In 173 test designs the innermost atoms alone moved the mean by at most about 0.25 eV.", "bulk_HSE06_and_r2SCAN_edges_seconds_on_16_CPUs": 100, "crystals": ["Ta₂O₅ is indexed in C2/c, with a = 12.782 Å, b = 4.846 Å, c = 5.512 Å, β = 104.2°, as DFT relaxed it. It started from the Crystallography Open Database's entry 1528678, of Nb2O5, which PET-MAD relaxed first."], "structure_relaxed_by_PET_MAD": {"cell_angstrom": [[6.835, 0.0, 0.0], [-0.906, 14.651, 0.0], [0.0, 0.0, 30.845]], "elements": ["O", "O", "O", "O", "O", "O", "Ta", "Ta", "O", "O", "Ta", "Ta", "O", "O", "O", "O", "Ta", "Ta", "O", "O", "Ta", "Ta", "O", "O", "O", "O", "O", "O", "O", "O", "O", "O", "O", "O", "Ta", "Ta", "O", "O", "Ta", "Ta", "O", "O", "O", "O", "Ta", "Ta", "O", "O", "Ta", "Ta", "O", "O", "O", "O", "O", "O", "O", "O", "O", "O", "O", "O", "Ta", "Ta", "O", "O", "Ta", "Ta", "O", "O", "O", "O", "Ta", "Ta", "O", "O", "Ta", "Ta", "O", "O", "O", "O", "O", "O", "In", "In", "In", "In", "In", "In", "In", "In", "In", "In", "In", "In", "In", "In", "In", "In", "In", "In", "In", "In", "In", "In", "In", "In", "In", "In", "In", "In", "In", "In", "In", "In", "In", "In", "In", "In", "In", "In", "In", "In"], "positions_angstrom": [[2.643, 1.044, 5.5], [2.19, 8.37, 5.5], [-0.392, 14.304, 5.936], [0.061, 6.979, 5.936], [0.587, 2.85, 6.247], [0.134, 10.175, 6.247], [2.49, 2.67, 6.421], [2.038, 9.995, 6.421], [4.475, 2.781, 6.409], [4.022, 10.106, 6.409], [2.071, 6.576, 6.381], [1.618, 13.901, 6.381], [2.413, 4.797, 5.952], [1.961, 12.122, 5.952], [5.806, 4.953, 7.202], [5.353, 12.278, 7.202], [5.96, 3.128, 7.468], [5.508, 10.454, 7.468], [3.934, 6.97, 7.013], [3.481, 14.296, 7.013], [5.79, 6.835, 7.433], [5.337, 14.161, 7.433], [1.188, 6.394, 7.989], [0.735, 13.72, 7.989], [2.382, 2.05, 8.139], [1.929, 9.376, 8.139], [6.637, 1.28, 8.318], [6.184, 8.605, 8.318], [0.588, 3.772, 9.036], [0.135, 11.097, 9.036], [4.845, 3.111, 9.109], [4.392, 10.436, 9.109], [5.779, 6.126, 9.492], [5.326, 13.452, 9.492], [1.007, 5.528, 9.813], [0.554, 12.854, 9.813], [2.915, 5.445, 9.83], [2.462, 12.77, 9.83], [1.219, 1.891, 9.84], [0.767, 9.217, 9.84], [1.555, 0.135, 10.263], [1.102, 7.46, 10.263], [4.431, 0.711, 10.404], [3.978, 8.036, 10.404], [4.341, 6.274, 10.793], [3.891, 13.609, 10.78], [2.601, 2.716, 10.851], [2.144, 10.049, 10.846], [4.514, 2.663, 10.832], [4.057, 9.982, 10.824], [6.58, 2.068, 11.197], [6.121, 9.394, 11.206], [0.679, 5.047, 11.583], [0.221, 12.363, 11.58], [4.952, 4.402, 11.662], [4.47, 11.729, 11.677], [5.722, 6.902, 12.376], [5.277, 14.231, 12.334], [3.141, 6.093, 12.486], [2.653, 13.47, 12.445], [4.431, 1.807, 12.757], [3.93, 9.098, 12.719], [6.606, 1.371, 13.167], [6.117, 8.701, 13.183], [1.617, 1.208, 13.665], [1.127, 8.572, 13.643], [6.383, 5.056, 13.173], [5.898, 12.386, 13.15], [6.591, 3.236, 13.565], [6.108, 10.586, 13.543], [2.977, 3.496, 14.43], [2.531, 10.851, 14.415], [3.398, 1.66, 14.312], [2.937, 8.986, 14.286], [0.989, 5.531, 14.272], [0.514, 12.882, 14.254], [2.97, 5.51, 14.188], [2.47, 12.822, 14.115], [4.925, 5.346, 14.491], [4.446, 12.748, 14.471], [5.596, 1.058, 14.746], [5.075, 8.533, 14.768], [2.464, 14.445, 15.14], [2.888, 7.196, 15.088], [2.899, 10.321, 17.435], [2.514, 4.985, 17.824], [5.301, 8.498, 17.022], [6.755, 11.324, 17.469], [0.759, 14.51, 17.449], [3.936, 2.303, 17.352], [5.55, 5.363, 16.852], [1.344, 7.677, 17.455], [4.774, 14.137, 16.299], [0.328, 2.745, 17.464], [3.325, 13.109, 18.812], [3.167, 7.277, 19.995], [4.668, 10.283, 20.055], [-0.327, 12.978, 20.141], [2.658, 1.2, 20.11], [4.352, 4.126, 20.113], [6.315, 7.256, 20.098], [1.244, 10.039, 20.131], [5.947, 1.129, 19.944], [0.733, 4.269, 20.192], [1.349, 12.019, 22.646], [1.028, 6.159, 22.646], [2.897, 9.089, 22.646], [4.766, 12.019, 22.646], [0.707, 0.298, 22.646], [2.576, 3.229, 22.646], [4.445, 6.159, 22.646], [6.315, 9.089, 22.646], [4.124, 0.298, 22.646], [5.993, 3.229, 22.646], [3.176, 11.137, 25.345], [2.854, 5.277, 25.345], [4.724, 8.207, 25.345], [-0.242, 11.137, 25.345], [1.628, 14.067, 25.345], [4.402, 2.347, 25.345], [6.272, 5.277, 25.345], [1.306, 8.207, 25.345], [5.045, 14.067, 25.345], [0.985, 2.347, 25.345]]}, "structure_relaxed_by_DFT": {"cell_angstrom": [[6.835, 0.0, 0.0], [-0.906, 14.651, 0.0], [0.0, 0.0, 30.845]], "elements": ["O", "O", "O", "O", "O", "O", "Ta", "Ta", "O", "O", "Ta", "Ta", "O", "O", "O", "O", "Ta", "Ta", "O", "O", "Ta", "Ta", "O", "O", "O", "O", "O", "O", "O", "O", "O", "O", "O", "O", "Ta", "Ta", "O", "O", "Ta", "Ta", "O", "O", "O", "O", "Ta", "Ta", "O", "O", "Ta", "Ta", "O", "O", "O", "O", "O", "O", "O", "O", "O", "O", "O", "O", "Ta", "Ta", "O", "O", "Ta", "Ta", "O", "O", "O", "O", "Ta", "Ta", "O", "O", "Ta", "Ta", "O", "O", "O", "O", "O", "O", "In", "In", "In", "In", "In", "In", "In", "In", "In", "In", "In", "In", "In", "In", "In", "In", "In", "In", "In", "In", "In", "In", "In", "In", "In", "In", "In", "In", "In", "In", "In", "In", "In", "In", "In", "In", "In", "In", "In", "In"], "positions_angstrom": [[2.643, 1.044, 5.5], [2.19, 8.37, 5.5], [-0.392, 14.304, 5.936], [0.061, 6.979, 5.936], [0.587, 2.85, 6.247], [0.134, 10.175, 6.247], [2.49, 2.67, 6.421], [2.038, 9.995, 6.421], [4.475, 2.781, 6.409], [4.022, 10.106, 6.409], [2.071, 6.576, 6.381], [1.618, 13.901, 6.381], [2.413, 4.797, 5.952], [1.961, 12.122, 5.952], [5.806, 4.953, 7.202], [5.353, 12.278, 7.202], [5.96, 3.128, 7.468], [5.508, 10.454, 7.468], [3.934, 6.97, 7.013], [3.481, 14.296, 7.013], [5.79, 6.835, 7.433], [5.337, 14.161, 7.433], [1.188, 6.394, 7.989], [0.735, 13.72, 7.989], [2.382, 2.05, 8.139], [1.929, 9.376, 8.139], [6.637, 1.28, 8.318], [6.184, 8.605, 8.318], [0.588, 3.772, 9.036], [0.135, 11.097, 9.036], [4.845, 3.111, 9.109], [4.392, 10.436, 9.109], [5.779, 6.126, 9.492], [5.326, 13.452, 9.492], [1.007, 5.528, 9.813], [0.554, 12.854, 9.813], [2.915, 5.445, 9.83], [2.462, 12.77, 9.83], [1.219, 1.891, 9.84], [0.767, 9.217, 9.84], [1.555, 0.135, 10.263], [1.102, 7.46, 10.263], [4.431, 0.711, 10.404], [3.978, 8.036, 10.404], [4.331, 6.28, 10.824], [3.885, 13.615, 10.804], [2.605, 2.714, 10.84], [2.145, 10.046, 10.835], [4.523, 2.662, 10.85], [4.061, 9.985, 10.842], [6.589, 2.077, 11.156], [6.129, 9.408, 11.16], [0.682, 5.047, 11.56], [0.207, 12.374, 11.558], [4.958, 4.4, 11.634], [4.465, 11.734, 11.648], [5.725, 6.897, 12.33], [5.268, 14.226, 12.3], [3.134, 6.108, 12.457], [2.641, 13.522, 12.426], [4.473, 1.832, 12.738], [3.987, 9.151, 12.717], [6.595, 1.351, 13.189], [6.113, 8.69, 13.185], [1.605, 1.2, 13.648], [1.12, 8.557, 13.624], [6.382, 5.047, 13.18], [5.883, 12.388, 13.174], [6.611, 3.235, 13.545], [6.134, 10.591, 13.527], [2.96, 3.493, 14.358], [2.443, 10.876, 14.264], [3.409, 1.652, 14.303], [2.922, 8.989, 14.273], [0.982, 5.556, 14.245], [0.481, 12.938, 14.236], [2.972, 5.496, 14.177], [2.457, 12.828, 14.091], [4.918, 5.339, 14.425], [4.412, 12.728, 14.416], [5.6, 1.02, 14.734], [5.106, 8.475, 14.738], [2.431, 14.45, 15.151], [2.904, 7.201, 15.036], [2.943, 10.59, 17.115], [2.388, 5.137, 17.473], [4.928, 8.144, 17.019], [6.51, 11.083, 17.171], [0.833, 14.168, 17.247], [3.964, 2.376, 17.265], [5.698, 5.172, 16.98], [1.145, 7.966, 17.384], [4.614, 14.15, 16.541], [0.525, 2.491, 17.186], [3.198, 12.992, 19.285], [3.114, 7.188, 19.727], [4.815, 10.054, 19.757], [-0.351, 12.92, 19.864], [2.462, 1.276, 19.781], [4.376, 4.171, 19.826], [6.359, 7.083, 19.87], [1.309, 10.06, 19.819], [5.918, 1.176, 19.692], [0.85, 4.172, 19.889], [1.425, 11.993, 22.322], [1.104, 6.132, 22.322], [2.974, 9.062, 22.322], [4.843, 11.993, 22.322], [0.783, 0.272, 22.322], [2.652, 3.202, 22.322], [4.522, 6.132, 22.322], [6.391, 9.062, 22.322], [4.2, 0.272, 22.322], [6.07, 3.202, 22.322], [3.252, 11.111, 25.021], [2.93, 5.25, 25.021], [4.8, 8.181, 25.021], [-0.166, 11.111, 25.021], [1.704, 14.041, 25.021], [4.478, 2.32, 25.021], [6.348, 5.25, 25.021], [1.382, 8.181, 25.021], [5.121, 14.041, 25.021], [1.061, 2.32, 25.021]]}, "run_times": ["search of a film's placings with PET-MAD (124 atoms): 224 s on 16 vCPUs (AMD EPYC).", "r²SCAN+rVV10 relaxation of a slab, 5 runs (40 to 124 atoms): 58 to 491 s each on 16 vCPUs (AMD EPYC, Intel Xeon).", "r²SCAN+rVV10 levels of a slab (124 atoms): 65 s on 16 vCPUs (AMD EPYC)."]}